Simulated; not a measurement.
{"series": "Loss of CF3 from M(CF3)(OMe)3 as a radical, in the gas", "what_changes": "the central atom, M", "about": "These values are gathered from the members' own records, and the series may have further members that aren't given here. A pair of members is compared in the methods that have both. The methods disagree on it if two put it in opposite orders, each by more than any stated margin, and it's otherwise too close to tell if one is within that margin. Signs are counted likewise. A percentage is null where the mean size is within the margin. Agreement between methods doesn't show that they're right.", "quantities": [{"quantity": "the reaction's enthalpy at 298 K, in kJ/mol", "methods_and_checks": [{"for": ["Ti(CF3)(OMe)3", "Zr(CF3)(OMe)3", "Hf(CF3)(OMe)3"], "about": "Single points, in Gaussian bases, on PBE0-D3(BJ) structures, with shared vibrational and spin–orbit terms. CCSD(T) is in a triple-zeta basis, with MP2's correction to quadruple zeta. A member may never have been made. The check that follows covers only the members that are marked as within it. On 30 measured transition metals' bond enthalpies (nearly all to F, Cl or methyl, and none of them to Zr or Hf), ωB97M-V is off by a mean of 18 kJ/mol (4.8%), and passes the marks that were set beforehand."}, {"for": ["Si(CF3)(OMe)3"], "about": "Single points, in Gaussian bases, on PBE0-D3(BJ) structures, with shared vibrational and spin–orbit terms. CCSD(T) is in a triple-zeta basis, with MP2's correction to quadruple zeta. A member may never have been made. The check that follows covers only the members that are marked as within it. On 36 measured main-group bond enthalpies (nearly all to H, halogens or alkyls, and none of them to Ga or In), ωB97M-V is off by a mean of 10 kJ/mol (3.1%), and passes the marks that were set beforehand."}], "members": [{"member": "Ti(CF3)(OMe)3", "note": "It's within the check.", "ωB97M-V": 251.1, "PBE0-D3(BJ)": 239.8, "r²SCAN-D4": 257.9, "ωB97M(2)": 260.8, "CCSD(T)": 262.1}, {"member": "Zr(CF3)(OMe)3", "ωB97M-V": 320.2, "PBE0-D3(BJ)": 295.2, "r²SCAN-D4": 290.0, "ωB97M(2)": 313.5, "CCSD(T)": 312.8}, {"member": "Hf(CF3)(OMe)3", "ωB97M-V": 342.4, "PBE0-D3(BJ)": 313.6, "r²SCAN-D4": 308.5, "ωB97M(2)": 335.6, "CCSD(T)": 334.3}, {"member": "Si(CF3)(OMe)3", "note": "It's within the check.", "ωB97M-V": 404.9, "PBE0-D3(BJ)": 366.9, "r²SCAN-D4": 357.8, "ωB97M(2)": 397.0, "CCSD(T)": 395.6}], "agreement": {"margin": 4.0, "all methods": {"on_each_member's_sign": {"agree": 4, "disagree": 0}, "on_each_pair's_order": {"agree": 6, "disagree": 0}}, "PBE0-D3(BJ) against ωB97M-V": {"on_each_member's_sign": {"agree": 4, "disagree": 0}, "on_each_pair's_order": {"agree": 6, "disagree": 0}, "mean_difference": -25.8, "mean_absolute_difference_as_percent_of_the_mean_size": 7.8, "mean_absolute_difference_in_changes_between_members_as_percent_of_their_mean_size": 17.3}, "r²SCAN-D4 against ωB97M-V": {"on_each_member's_sign": {"agree": 4, "disagree": 0}, "on_each_pair's_order": {"agree": 6, "disagree": 0}, "mean_difference": -26.1, "mean_absolute_difference_as_percent_of_the_mean_size": 8.9, "mean_absolute_difference_in_changes_between_members_as_percent_of_their_mean_size": 34.2}, "ωB97M(2) against ωB97M-V": {"on_each_member's_sign": {"agree": 4, "disagree": 0}, "on_each_pair's_order": {"agree": 6, "disagree": 0}, "mean_difference": -2.92, "mean_absolute_difference_as_percent_of_the_mean_size": 2.4, "mean_absolute_difference_in_changes_between_members_as_percent_of_their_mean_size": 10.9}, "CCSD(T) against ωB97M-V": {"on_each_member's_sign": {"agree": 4, "disagree": 0}, "on_each_pair's_order": {"agree": 6, "disagree": 0}, "mean_difference": -3.45, "mean_absolute_difference_as_percent_of_the_mean_size": 2.7, "mean_absolute_difference_in_changes_between_members_as_percent_of_their_mean_size": 12.7}}}, {"quantity": "the length of the bond that breaks, in Å", "methods_and_checks": ["Relaxed in PBE0-D3(BJ), in the DFT code. On 33 measured gas-phase bond lengths, PBE0-D3(BJ) is off by a mean of 0.009 Å (0.5%), and passes the marks that were set beforehand."], "members": [{"member": "Ti(CF3)(OMe)3", "PBE0-D3(BJ)": 2.158}, {"member": "Zr(CF3)(OMe)3", "PBE0-D3(BJ)": 2.334}, {"member": "Hf(CF3)(OMe)3", "PBE0-D3(BJ)": 2.308}, {"member": "Si(CF3)(OMe)3", "PBE0-D3(BJ)": 1.93}]}]}